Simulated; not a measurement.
{"formula": "Ta3Mo3N4", "space_group": "P4mm", "property": "optical response and colour of a metal", "method": {"name": "r²SCAN", "program": "dft", "known_error": "In our tests on 21 metals, its reflectance near 633 nm missed the measured one by 4 percentage points in the median, but by 19 to 28 in copper, TiN and AuAl₂, and in an earlier test by 38 in VN."}, "notes": ["The spectrum is that of independent particles, without local fields or spin–orbit coupling. The free electrons' damping isn't calculated, but taken as 0.1 eV. The transitions between bands are smeared by 0.1 eV, and their lifetimes, which would smooth peaks and dips, are left out.", "A reflectance is a flat surface's at normal incidence, and the colour is that of its mirror reflection in daylight. They and ε are means over polarisations. The film is free-standing and has that mean ε, and the sunlight is AM1.5G. The sphere is far smaller than the wavelength, and a value for a range is a mean over photon energy. The dip is the lowest clear local minimum from 390 to 750 nm, and its place is only rough.", "The lowest plasmon is taken as the first energy at which ε₁ rises through zero with an ε₂ under 2, or under 5 if that zero is sharp. The strongest peak of energy loss can lie far higher. Over 8 eV ε₁ often grazes zero, so the plasmon can be many eV wide, and another zero could have counted. Its energy hasn't been tested against measurement."], "structure": {"cell": {"a": 3.029, "c": 12.614}, "sites": [["Ta", "1a", 0, 0, 0], ["Ta", "1a", 0, 0, 0.2928], ["Ta", "1b", 0.5, 0.5, 0.5012], ["Mo", "1a", 0, 0, 0.6521], ["Mo", "1b", 0.5, 0.5, 0.1471], ["Mo", "1b", 0.5, 0.5, 0.794], ["N", "1a", 0, 0, 0.4731], ["N", "1a", 0, 0, 0.8213], ["N", "1b", 0.5, 0.5, 0.3242], ["N", "1b", 0.5, 0.5, 0.9701]], "relaxed_in": "r²SCAN", "starting_structure": "a calculated one from the Materials Project"}, "values": {"unscreened_plasma_energy_of_free_electrons_eV": 4.95, "least_unscreened_plasma_energy_over_polarisations_eV": 1.25, "polarisation_of_plasmon_and_onset": "across c", "lowest_plasmon_eV": 15.56, "interband_onset_eV": null, "reflectance_percent": {"450 nm": 46, "550 nm": 51, "633 nm": 53, "650 nm": 53}, "permittivity_at_633_nm": {"ε1": 4.0, "ε2": 18}, "dip_in_reflectance": {"wavelength_nm": 410, "reflectance_percent": 43}, "interband_ε2": {"0.5 eV": 33, "0.75 eV": 27, "1 eV": 27, "1.25 eV": 24, "1.5 eV": 23, "2 eV": 17, "3 eV": 14, "5 eV": 13}, "colour_CIELAB": {"L*": 77, "a*": 0, "b*": 4, "C*": 4}, "sunlight_absorbed_by_an_opaque_piece_percent": 43, "daylight_through_a_10_nm_film_percent": 25, "width_of_hyperbolic_range_eV": 0.16, "absorption_of_a_small_sphere_in_water_um2_per_um3": {"400 to 700 nm": 14, "700 to 1350 nm": 4.6}, "mean_interband_ε2_from_800_to_2500_nm": 26}, "ground_state": {"method": "r²SCAN", "program": "dft", "energy_above_hull_meV_per_atom": 62, "magnetic_order": "none"}, "notes_on_the_results": {"notes": ["The free electrons' plasma energy is 4.95 eV (6.0 across c and 1.2 along c). The plasmon is given for light polarised across c, where the crystal conducts best. That polarisation's ε₁ first rises through zero at 2.35 eV, but with an ε₂ of 15 that is too damped to count as a plasmon. The lowest zero that is sharp, or has little loss, is the plasmon at 15.56 eV.", "For light polarised across c, the ε₂ of the transitions between bands is already over 1 at 0.3 eV, the lowest energy that is looked at, so no onset is given. A clear window, in which it stays under 1 just above the plasmon, is looked for only where the plasmon lies under 5 eV.", "At 633 nm, by axis, ε is −3.1 + 18i across c and 18 + 17i along c. Depending on the polarisation, it reflects 56% across c and 47% along c, a contrast of 9 points.", "The absorption of a small sphere of it in water has no strong, clear peak between 0.5 and 5 eV, but rises to 39 μm² per μm³ by 5 eV. The sphere's plasmon needs ε₁ near −3.5 and a small ε₂.", "From 0.64 eV to 0.80 eV the crystal is hyperbolic: ε₁ is negative for one polarisation and positive for another, and in both larger in size than ε₂. The loss matters least at 0.72 eV, where ε is −51 + 40i across c and 25 + 20i along c. Its lower end is set by the positive ε₁, and just beyond it ε is 22 + 23i along c. Its upper end is set by the negative ε₁, and just beyond it ε is −36 + 36i across c."]}, "run_times": {"this_property": ["r²SCAN single point with independent-particle optics (10 atoms, 512 k-points, 68 empty bands): 43 min on 4 vCPUs (AMD EPYC)."]}}